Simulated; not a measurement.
{"formula": "MgCdTe2", "space_group": "Pmn2_1", "property": "self-trapping of a carrier as a small polaron", "of": {"carrier": "hole"}, "method": {"name": "r²SCAN+rVV10 supercell at one k-point, searched from several distortions in PBEsol, with the carrier's self-interaction avoided by taking its energy from an orbital of the distorted, neutral cell and its forces from a run with a twentieth of it, and corrected for the cell's size", "program": "VASP 6.6.1, with our DFT code for the permittivities, and pydefect 0.10.1 for the correction", "known_error": "In 34 cases in oxides and halides, of which only three were free holes, it agreed with measurement on whether a carrier traps itself."}, "notes": ["A starting distortion around a single atom was calculated for Te, and for no other element.", "The values leave out spin–orbit coupling.", "The remaining notes are on the crystal's structure and ground state.", "The gap in r²SCAN+rVV10 is typically 20 to 30% too narrow, by our tests.", "With spin–orbit coupling a gap in r²SCAN+rVV10 is usually too narrow, so it needn't be nearer the real one than the gap without."], "caution": "Some of these results are doubtful; see the notes after them.", "structure": {"cell": {"a": 4.587, "b": 7.908, "c": 7.498}, "sites": [["Mg", "2a", 0, 0.0815, 0], ["Cd", "2a", 0, 0.4142, 0.4996], ["Te", "2a", 0, 0.0777, 0.372], ["Te", "2a", 0, 0.4134, 0.8768]], "relaxed_in": "r²SCAN+rVV10", "starting_structure": "a calculated one from the Alexandria database"}, "values": {"trapping_energy_eV": 0.0}, "ground_state": {"method": "r²SCAN+rVV10", "program": "our DFT code", "energy_above_hull_meV_per_atom": 3, "magnetic_order": "none"}, "notes_on_the_results": {"notes": ["The supercell has 48 atoms, and its images lie 10.9 Å apart. In that cell, at one mean-value k-point, away from Γ, VASP relaxed four starting distortions with PBEsol, in which none bound the hole, and then the likeliest of them with r²SCAN+rVV10. In r²SCAN+rVV10, at that k-point, the undistorted cell's highest filled orbital is 89% on Te and 8% on Cd, counting only what lies within spheres about the atoms.", "No self-trapped hole was found. Held on a single Te (one with 3 Cd and 1 Mg neighbours), it costs 0.36 eV more than a free hole at the valence-band top, and is on the verge of spreading out. So the trapping energy is given as 0. A large polaron, wider than the cell, isn't ruled out.", "Another form of this crystal is 1 meV per atom lower, so this one may be unstable to a distortion that this supercell can't hold."]}, "run_times": {"this_property": ["Our DFT code, r²SCAN single point, 2 runs (8 atoms): 7 s (45 k-points) and 14 s (144 k-points) on 4 vCPUs (AMD EPYC).", "Our DFT code, r²SCAN single point with band energies, 2 runs (8 atoms, 45 k-points): 6 s (bands at 4 k-points) and 11 s (bands at 48 k-points) on 4 vCPUs (AMD EPYC).", "Our DFT code, r²SCAN DFPT Γ-point phonons, permittivity and Born charges with their ground state (8 atoms, 54 k-points, further k-points of its own for the field's response): 58 s on 16 vCPUs (AMD EPYC).", "pydefect, finite-size charge corrections: 3 s on 4 vCPUs (AMD EPYC)."]}}